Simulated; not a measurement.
{"formula": "Ca3Al2Si2", "space_group": "Immm", "property": "electric field gradients and quadrupole couplings", "method": {"name": "r²SCAN", "program": "dft", "known_error": "In our tests on 74 crystals, 83 quadrupole couplings of various elements lay typically 10% from the measured ones, and within 25% four times in five, though small ones can be far off."}, "notes": ["The gradients are for atoms at rest. Vzz is the tensor's principal value of largest size. A coupling is the size of eQVzz/h, for the isotope's tabulated quadrupole moment Q (Stone, IAEA, INDC(NDS)-0833, 2021). A site's number counts its element's sites in the structure's order."], "caution": "Some of these results are doubtful; see the notes after them.", "structure": {"cell": {"a": 4.084, "b": 4.547, "c": 18.458}, "sites": [["Ca", "2a", 0, 0, 0], ["Ca", "4j", 0.5, 0, 0.1863], ["Al", "4i", 0, 0, 0.4315], ["Si", "4j", 0.5, 0, 0.3562]], "relaxed_in": "r²SCAN", "starting_structure": "a measured one from the Crystallography Open Database"}, "values": {"sites": {"Ca1": {"Vzz_1e21_V_per_m2": -1.85, "asymmetry": 0.22, "isotope": "43Ca", "quadrupole_coupling_size_MHz": 1.83, "highest_NQR_line_MHz": 0.389}, "Ca2": {"Vzz_1e21_V_per_m2": -0.31, "asymmetry": 0.38, "isotope": "43Ca", "quadrupole_coupling_size_MHz": 0.302, "highest_NQR_line_MHz": 0.064}, "Al": {"Vzz_1e21_V_per_m2": 1.41, "asymmetry": 0.86, "Vzz_axis": "along b", "isotope": "27Al", "quadrupole_coupling_size_MHz": 4.99, "highest_NQR_line_MHz": 1.35}, "Si": {"Vzz_1e21_V_per_m2": -0.25, "asymmetry": 0.87}}}, "ground_state": {"method": "r²SCAN", "program": "dft", "energy_above_hull_meV_per_atom": 6, "magnetic_order": "none"}, "notes_on_the_results": {"notes": ["By Löwdin's projections, Al's p orbital along the axis of Vzz holds 0.89 electrons, and the two across it 0.76 each on average. These counts move charge from anions to cations, so they compare only between sites with like neighbours, and to about 0.03 electron. So small an imbalance says little about the gradient.", "At Ca1, Ca2 and Si, a coarser mesh of k-points may change the gradient by up to a quarter, or by 0.04 × 10²¹ V/m² where it is small.", "Where the asymmetry is near 1, Vzz's sign and axis say little."]}, "run_times": {"this_property": ["r²SCAN single point with electric field gradients, 2 runs (7 atoms): 4 s (1,296 k-points) and 6 s (2,688 k-points) on 16 vCPUs (AMD EPYC).", "r²SCAN single point (7 atoms, 512 k-points): 17 s on 4 vCPUs (AMD EPYC).", "Together these used 3.8 vCPU-minutes."]}}